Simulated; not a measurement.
{"material": "Al0.67Sc0.33N with Ca on 2.08% of the cation sites and Si on 2.08% of the cation sites, stress-free", "series": ["Al0.67Sc0.33N with 1 X on cation sites and 1 Si on cation sites, in a cell of 48 formula units, stress-free: the element X changes", "Al0.67Sc0.33N with 1 Ca on cation sites and 1 X on cation sites, in a cell of 48 formula units, stress-free: the element X changes", "Al0.67Sc0.33N with n Ca on cation sites and n Si on cation sites, in a cell of 48 formula units, stress-free: the number n changes"], "method": "Plane-wave PAW DFT in our DFT code, with static nuclei, in a neutral periodic cell of 48 formula units, Al30Sc16SiCaN48. Structures were searched with the learned potential PET-MAD, which also proposed the steps, and relaxed on r²SCAN+rVV10's forces at the k-point (¼, ¼, ¼). Values in r²SCAN, PBEsol and LDA are each relaxed again in that functional, on its own lattice, and HSE06's are single points on the r²SCAN+rVV10 structures. Energies, gaps and charges are taken on four k-points that include Γ, after a search for lower electronic states, which also tries spin in the main method, and in the others if the gap is narrow. A gap is between the last filled and the first empty level there, a defect's included. The smooth cutoff is centred at 570 eV, or 510 eV in HSE06. The cell's size and c/a are free, and it keeps its hexagonal shape. The cations are in one fixed quasi-random arrangement. Coordinations are Hoppe's effective ones, with their weighted bond lengths. The dopants' and vacancies' sites aren't searched again in the reversed state, so it can differ in energy. Uniform reversal is a climbing elastic band on which the columns of atoms along c are held in step. The atoms are otherwise free. A barrier is its top over the starting state. That top wasn't tested for a second unstable direction, so a lower way may lie beside it. The polarisation is half the charge that a reversal moves along c, by Berry phases. Those phases, and the images' and the reversed state's energies, are at (¼, ¼, ¼). The steepest slope is the field along c at which the band's own path would run downhill throughout. Nothing is relaxed in a field, so it only estimates the intrinsic coercive field. Real films switch by nuclei and moving walls, at lower fields. The free path holds no atoms, and its barrier depends on the cell's size. It was searched with PET-MAD, on which its way between the saddles rests. The other methods have only the saddle that is highest in the main one.", "known_errors": ["The checks against measurements give mean differences, for r²SCAN+rVV10 unless another method is named. Our marks were set beforehand. A value's is in brackets, and changes between compositions or stresses have to be within 50% of their size, with 80% going the right way.", "The polarisation, against the remanent one of AlScN, AlBN, AlYN, AlGdN, GaScN and ZnMgO films: 7% off on 15 values (mark 10%); the changes are 37% off; 6 of 6 go the right way. This met our marks.", "The steepest slope of a uniform reversal's energy against its polarisation, in stress-free cells, against alloy films' coercive fields: 4.0 times as large on 9 values (mark 50%). This missed our marks. In clamped AlScN it's 6 times. Films switch by nuclei and moving walls.", "That slope's relative changes, against those of coercive fields: the changes are 39% off; 12 of 14 go the right way. This met our marks.", "Barriers have no measured values. Other dopants weren't checked, nor the effects of vacancies.", "VASP's r²SCAN+rVV10 differs by 1% on 6 barriers (of 228 meV per formula unit on average).", "In undoped crystals, on 24 barriers (of 409 meV per formula unit on average), the differences from the RPA are 3% for r²SCAN+rVV10, 4% for r²SCAN, 8% for PBEsol, 4% for LDA and 2% for HSE06.", "The free path is searched twice, the second time harder, and the lower sound one is kept. ", "Our DFT code warns that the Berry phases' mesh is coarse, but 2×2×4 k-points changed 7 polarisations by 0.2% at most.", "Another quasi-random arrangement of the dopants changed 12 uniform barriers by 4% on average, and 19 meV per formula unit at most."], "starting_state": {"r²SCAN+rVV10": {"a_A": 3.271, "c_A": 5.007, "c_over_a": 1.531, "mean_u": 0.395, "least_and_most_buckling_of_a_column_A": [0.34, 0.63], "volume_per_cation_site_A3": 23.19, "by_element": {"Al": {"coordination": 4.0, "bond_A": 1.909, "bader_charge_e": 2.49}, "Sc": {"coordination": 4.0, "bond_A": 2.074, "bader_charge_e": 1.88}, "Ca": {"coordination": 3.9, "bond_A": 2.249, "bader_charge_e": 1.42}, "Si": {"coordination": 4.0, "bond_A": 1.79, "bader_charge_e": 3.13}, "N": {"coordination": 3.7, "bond_A": 1.946, "bader_charge_e": -2.28}}}, "gap_eV": {"r²SCAN+rVV10": 3.78, "HSE06": 4.68}}, "uniform_reversal": {"by the layered hexagonal structure": {"motion": "Each buckled layer flattens, and buckles the other way.", "barrier_meV_per_formula_unit": {"r²SCAN+rVV10": 92.3, "r²SCAN": 101.5, "PBEsol": 63.9, "LDA": 57.5, "HSE06": 91.5}, "polarisation_uC_per_cm2": {"r²SCAN+rVV10": 110.4, "r²SCAN": 111.1, "PBEsol": 108.6, "LDA": 108.9}, "steepest_slope_as_a_field_there_and_back_MV_per_cm": {"r²SCAN+rVV10": [13.2, 12.9], "r²SCAN": [14.3, 14.1], "PBEsol": [9.6, 9.5], "LDA": [9.0, 8.7]}, "reversed_state's_energy_meV_per_formula_unit": {"r²SCAN+rVV10": 10.2, "r²SCAN": 9.8, "PBEsol": 9.5, "LDA": 10.1}, "r²SCAN+rVV10": {"anions'_mean_travel_against_the_cations_A": 1.057, "effective_charge_of_an_anion_over_that_travel_e": -3.02, "images": {"charge_switched_uC_per_cm2": [0.0, 7.4, 17.1, 30.7, 50.0, 76.0, 116.8, 148.8, 173.4, 191.5, 204.2, 213.6, 220.8], "energy_meV_per_formula_unit": [0.0, 6.3, 23.2, 48.7, 74.8, 86.3, 83.5, 91.8, 80.3, 55.8, 32.7, 16.4, 10.2], "largest_force_left_eV_per_A": 0.04}}, "top": {"r²SCAN+rVV10": {"a_A": 3.411, "c_A": 4.409, "c_over_a": 1.293, "mean_u": 0.5338, "least_and_most_buckling_of_a_column_A": [-0.18, -0.1], "volume_per_cation_site_A3": 22.21, "by_element": {"Al": {"coordination": 4.2, "bond_A": 1.948, "bader_charge_e": 2.51}, "Sc": {"coordination": 4.6, "bond_A": 2.105, "bader_charge_e": 1.88}, "Ca": {"coordination": 4.7, "bond_A": 2.244, "bader_charge_e": 1.38}, "Si": {"coordination": 3.9, "bond_A": 1.813, "bader_charge_e": 3.1}, "N": {"coordination": 4.1, "bond_A": 1.989, "bader_charge_e": -2.29}}}, "gap_eV": {"r²SCAN+rVV10": 2.14, "HSE06": 2.96}}}}, "lowest_free_path_found": {"search": "PET-MAD relaxed 10 paths, towards 1 reversed state. The one that was kept, by its r²SCAN+rVV10 top, began as the route by the layered hexagonal structure, taken by single columns. It has 20 high summits in PET-MAD, of which r²SCAN+rVV10 refined 2.", "barrier_meV_per_formula_unit": {"r²SCAN+rVV10": 69.8, "r²SCAN": 67.2, "PBEsol": 57.6, "LDA": 58.8, "HSE06": 67.6}, "r²SCAN+rVV10": {"barrier_eV_per_cell": 3.35, "barrier_over_the_lowest_uniform_one": 0.76, "columns_at_the_top": {"under a fifth of the way": 14, "on their way": 1, "over four fifths of the way": 9}}, "top": {"r²SCAN+rVV10": {"a_A": 3.292, "c_A": 4.997, "c_over_a": 1.518, "mean_u": 0.4709, "least_and_most_buckling_of_a_column_A": [-0.61, 0.62], "volume_per_cation_site_A3": 23.45, "by_element": {"Al": {"coordination": 3.9, "bond_A": 1.902, "bader_charge_e": 2.49}, "Sc": {"coordination": 4.0, "bond_A": 2.083, "bader_charge_e": 1.89}, "Ca": {"coordination": 4.3, "bond_A": 2.261, "bader_charge_e": 1.41}, "Si": {"coordination": 3.0, "bond_A": 1.733, "bader_charge_e": 3.0}, "N": {"coordination": 3.7, "bond_A": 1.94, "bader_charge_e": -2.28}}}, "gap_eV": {"r²SCAN+rVV10": 3.25, "HSE06": 4.1}}}, "changes": {"from": "AlN with Sc on 33.3% of the cation sites, stress-free", "the barrier to uniform reversal by the layered hexagonal structure, in meV per formula unit": {"r²SCAN+rVV10": 10.5, "r²SCAN": 10.3, "PBEsol": 11.2, "LDA": 11.5, "HSE06": 11.2, "methods_agree_on_the_sign": "yes"}, "the barrier on the lowest free path found, in meV per formula unit": {"r²SCAN+rVV10": 9.8, "r²SCAN": 9.1, "PBEsol": 0.7, "LDA": 2.0, "HSE06": 10.7, "methods_agree_on_the_sign": "too close to tell"}, "the polarisation that reverses by the layered hexagonal structure, in μC/cm²": {"r²SCAN+rVV10": -0.1, "r²SCAN": -0.2, "PBEsol": 0.2, "LDA": 0.3, "methods_agree_on_the_sign": "too close to tell"}}, "r²SCAN+rVV10_structure_at_the_top_by_the_layered_hexagonal_structure": {"cell_A": [[10.232, 0.0, 0.0], [0.0, 11.815, 0.0], [0.0, 0.0, 8.819]], "fractional_positions": {"Al": "0.9971 0.0110 0.9610; 0.1616 0.2481 0.9594; 0.9980 0.1619 0.2145; 0.9950 0.0078 0.4677; 0.1594 0.2443 0.4691; 0.9948 0.1701 0.7150; 0.1569 0.4098 0.7079; 0.1629 0.9294 0.2138; 0.9942 0.4938 0.4620; 0.9910 0.6685 0.7105; 0.1585 0.9249 0.7136; 0.3306 0.1658 0.2132; 0.5007 0.4155 0.2132; 0.5045 0.2497 0.4596; 0.3331 0.4967 0.9594; 0.5063 0.7432 0.9538; 0.5050 0.9177 0.2157; 0.5084 0.7528 0.4750; 0.5101 0.9150 0.7139; 0.8330 0.2498 0.9622; 0.6700 0.1628 0.2225; 0.6701 0.9998 0.4630; 0.8326 0.2422 0.4682; 0.6697 0.1656 0.7083; 0.6687 0.4996 0.9682; 0.8361 0.9261 0.2227; 0.6669 0.4983 0.4630; 0.8298 0.7554 0.4654; 0.6772 0.6670 0.7069; 0.8356 0.9229 0.7061", "Sc": "0.1694 0.4035 0.2202; 0.9952 0.4905 0.9649; 0.1633 0.7580 0.9642; 0.1607 0.7588 0.4671; 0.3349 0.9960 0.9673; 0.5057 0.2514 0.9788; 0.3385 0.0007 0.4667; 0.3329 0.1697 0.7189; 0.5099 0.4155 0.7220; 0.3411 0.6706 0.2167; 0.3343 0.4939 0.4721; 0.3342 0.6698 0.7176; 0.6721 0.0005 0.9694; 0.8248 0.4028 0.2278; 0.8295 0.7572 0.9635; 0.6636 0.6691 0.2237", "Ca": "0.9974 0.6678 0.2172", "Si": "0.8336 0.4141 0.7014", "N": "0.9992 0.0048 0.2357; 0.1628 0.2293 0.2380; 0.9949 0.1677 0.4898; 0.1522 0.4069 0.4855; 0.9948 0.0079 0.7308; 0.1519 0.2511 0.7300; 0.9960 0.1734 0.9771; 0.1759 0.4080 0.9765; 0.9960 0.4830 0.2384; 0.1793 0.7730 0.2302; 0.9853 0.6569 0.4968; 0.1537 0.9328 0.4872; 0.9859 0.4858 0.7216; 0.1537 0.7607 0.7258; 0.9961 0.6625 0.9609; 0.1522 0.9321 0.9800; 0.3391 0.0028 0.2287; 0.5019 0.2482 0.2333; 0.3352 0.1799 0.4791; 0.5143 0.4093 0.4838; 0.3371 0.9890 0.7288; 0.5145 0.2437 0.7342; 0.3229 0.1723 0.9848; 0.5024 0.4278 0.9813; 0.3430 0.4918 0.2329; 0.5031 0.7641 0.2436; 0.3433 0.6725 0.4828; 0.5167 0.9133 0.4879; 0.3201 0.4906 0.7307; 0.5181 0.7518 0.7256; 0.3438 0.6612 0.9738; 0.5056 0.9001 0.9814; 0.6654 0.0026 0.2376; 0.8346 0.2304 0.2426; 0.6664 0.1645 0.4807; 0.8284 0.4098 0.4881; 0.6723 0.0037 0.7262; 0.8301 0.2598 0.7249; 0.6808 0.1710 0.9892; 0.8181 0.4065 0.9778; 0.6556 0.4932 0.2390; 0.8207 0.7715 0.2423; 0.6690 0.6621 0.4864; 0.8353 0.9233 0.4815; 0.6942 0.5009 0.7294; 0.8308 0.7591 0.7198; 0.6602 0.6580 0.9766; 0.8475 0.9280 0.9871"}}, "run_times": ["one route's r²SCAN+rVV10 relaxations and elastic bands in our DFT code, with starts and steps from PET-MAD (96 atoms): 619 s on 8 vCPUs (AMD EPYC 9755).", "a search for paths with PET-MAD, and its r²SCAN+rVV10 saddles in our DFT code, 2 runs (96 atoms): 2,802 to 5,248 s each on 16 vCPUs (AMD EPYC 9755, Intel Xeon 6975P-C).", "r²SCAN+rVV10 single points in our DFT code, with a search for lower electronic states and Bader charges (96 atoms): 944 s on 8 vCPUs (AMD EPYC 9755).", "the phases, bands and saddle relaxed again in r²SCAN, in our DFT code, with steps from PET-MAD (96 atoms): 579 s on 8 vCPUs (AMD EPYC 9755).", "r²SCAN single points in our DFT code, with a search for lower electronic states (96 atoms): 398 s on 8 vCPUs (AMD EPYC 9755).", "the phases, bands and saddle relaxed again in PBEsol, in our DFT code, with steps from PET-MAD (96 atoms): 537 s on 8 vCPUs (AMD EPYC 9755).", "PBEsol single points in our DFT code, with a search for lower electronic states (96 atoms): 80 s on 8 vCPUs (AMD EPYC 9755).", "the phases, bands and saddle relaxed again in LDA, in our DFT code, with steps from PET-MAD (96 atoms): 500 s on 8 vCPUs (AMD EPYC 9755).", "LDA single points in our DFT code, with a search for lower electronic states (96 atoms): 93 s on 8 vCPUs (AMD EPYC 9755).", "HSE06 single points in our DFT code, with a search for lower electronic states (96 atoms): 38 s on one H100.", "r²SCAN+rVV10 single points in our DFT code, with a search for lower electronic states and Berry phases (96 atoms): 490 s on 8 vCPUs (AMD EPYC 9755).", "r²SCAN single points in our DFT code, with a search for lower electronic states and Berry phases (96 atoms): 531 s on 8 vCPUs (AMD EPYC 9755).", "PBEsol single points in our DFT code, with a search for lower electronic states and Berry phases (96 atoms): 162 s on 8 vCPUs (AMD EPYC 9755).", "LDA single points in our DFT code, with a search for lower electronic states and Berry phases (96 atoms): 104 s on 8 vCPUs (AMD EPYC 9755)."]}